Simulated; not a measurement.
{"formula": "SmMn2Si2", "space_group": "I4/mmm", "property": "surface energy and work function", "of": {"face": "(0 0 1)", "termination": "half a plane of Sm, with Si at 1.21 Å beneath it as cut"}, "method": {"name": "r²SCAN on a slab", "program": "our DFT code", "known_error": "In our r²SCAN tests on four faces of Fe and Ni, work functions were 0.25 to 1.0 eV too low, and Fe's mean surface energy matched measurement; other magnets' are untested."}, "notes": ["The slab was started in the crystal's magnetic order, and no other was tried at the face.", "The surface stress is rough: in our test on one face of a metal, it went from 0.8 to 1.9 N/m with the mesh and the thickness.", "The moments are sizes, for each element's outermost atoms, however deep those lie. Each is within a sphere whose radius is about 0.4 of its atom's shortest bond, so a change in that bond at the face changes the value by that alone.", "The cut leaves half of one plane on each side, and a face that ends in a whole plane can have very different values.", "The cut breaks 24.0 Sm–Mn (3.31 Å), 24.0 Sm–Si (3.13 Å) and 6.0 Si–Si (2.43 Å) bonds per nm², for the two new faces together.", "The slab is bare and stoichiometric. A learned potential (PET-OMat) chose its cut and starting positions, from which r²SCAN relaxed it. A reconstruction may have been missed, and no other thickness was tried.", "The remaining notes are on the crystal's structure and ground state.", "Sm is calculated as trivalent, with its 4f electrons held in the core, so their moment and levels are left out. Its PAW file is pslibrary's, regenerated with an added f projector that was set by agreement with VASP.", "r²SCAN can give a metal moments that are too large, or that the real one lacks, and can choose the wrong order.", "r²SCAN's large moments on Mn made several metals' volumes over 5% too large in our tests."], "structure": {"cell": {"a": 4.08, "c": 10.419}, "sites": [["Sm", "2a", 0, 0, 0], ["Mn", "4d", 0, 0.5, 0.25], ["Si", "4e", 0, 0, 0.3836]], "relaxed_in": "r²SCAN", "starting_structure": "a calculated one from the Materials Project", "slab": {"atoms": 20, "thickness_A": 10.4, "surface_cell": {"a": 5.77, "b": 5.77, "gamma": 90.0}}}, "values": {"surface_energy_J_per_m2": 1.67, "work_function_eV": 2.63, "tensile_surface_stress_averaged_over_directions_N_per_m": 1.2, "outer_atoms_move_out_from_slab_middle_A": {"Sm": -0.24}, "moment_within_spheres_of_topmost_atoms_μB": {"Mn": 3.47}, "their_moment_within_spheres_in_the_crystal_μB": {"Mn": 3.35}}, "ground_state": {"method": "r²SCAN", "program": "our DFT code", "energy_above_hull_meV_per_atom": 0, "magnetic_order_without_4f_moments": "antiferromagnetic"}, "notes_on_the_results": {"notes": ["Another cut of this face gives 1.74 J/m², as the mean of its two sides."]}, "run_times": {"this_property": ["The learned potential PET-OMat, first guess at the structure, which DFT may not use (5 atoms): 10 s on 4 vCPUs (AMD EPYC).", "The learned potential PET-OMat, screening and relaxations of candidate slabs, 3 runs (at most 96 atoms): from 24 s (1 face) to 1.9 min (12 faces) on 16 vCPUs, summing to 3.0 min.", "Our DFT code, r²SCAN relaxation in a fixed cell, 5 runs (spin-polarised, cell with vacuum): from 24 s (10 atoms, 81 k-points, 4 steps) to 2.1 min (30 atoms, 36 k-points, 5 steps) on 16 vCPUs (AMD EPYC), summing to 5.1 min.", "Our DFT code, r²SCAN single point, 10 runs (spin-polarised): from 31 s (20 atoms, 100 k-points, cell with vacuum) to 4.8 min (30 atoms, 70 k-points, cell with vacuum) on 16 vCPUs (AMD EPYC), summing to 13 min.", "Together these used 5.7 vCPU-hours.", "These runs were for 5 cuts of its faces together."]}}